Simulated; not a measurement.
{"formula": "Li2Ga7", "space_group": "Cm", "property": "orbital make-up of the electronic states", "method": {"name": "r²SCAN, with Löwdin's projections of the states", "program": "our DFT code", "known_error": "In our tests on 61 crystals, our DFT code and VASP agreed within 0.05 eV on a centre and 1 point on a share nine times in ten, but another choice of orbitals often changes a share by 10 to 60% of itself, and typically moves a centre by 0.1 eV, or by 0.3 for an early metal's d and 0.7 for a metal's p."}, "notes": ["Our DFT code projects the states on free atoms' orbitals, made orthogonal by Löwdin's method, and our own script averages over energy, so counts and shares are approximate.", "A shell's centre is the mean energy of the middle 80% of its filled states, over all its element's atoms, and its marks are the means around their 10% and 90% points. Its count includes its share of the bonds, so a formally empty shell has one too.", "Energies are from the valence-band top, and states are counted down to −17 eV. A shell may have gaps between its marks, so its centre is a mean and needn't be a level. Weight in a distant band can pull a mark far out, and the centre too.", "The shares of the highest filled and the lowest empty state are means over any states that are degenerate with them. Those within 0.3 eV can differ, since a flatter band nearby can outweigh that state.", "The rest of the states lies in shells that aren't named, such as most elements' outer s, or in no orbital, as between the atoms. Most metals' empty p shells aren't projected on, so their neighbours' counts and shares take in part of that weight."], "caution": "The crystal's structure or ground state is in some doubt; see the notes after the results.", "structure": {"cell": {"a": 12.177, "b": 8.37, "c": 7.361, "beta": 114.98}, "sites": [["Li", "2a", 0, 0, 0], ["Li", "2a", 0.2366, 0, 0.8625], ["Li", "4b", 0.3096, 0.3, 0.486], ["Ga", "2a", 0.0403, 0, 0.4451], ["Ga", "2a", 0.2089, 0, 0.3044], ["Ga", "2a", 0.4239, 0, 0.5625], ["Ga", "2a", 0.6096, 0, 0.2023], ["Ga", "2a", 0.6333, 0, 0.548], ["Ga", "2a", 0.8239, 0, 0.1822], ["Ga", "4b", 0.0632, 0.2408, 0.6643], ["Ga", "4b", 0.176, 0.2433, 0.0782], ["Ga", "4b", 0.2846, 0.3379, 0.8588], ["Ga", "4b", 0.4541, 0.1582, 0.889]], "relaxed_in": "r²SCAN", "starting_structure": "a calculated one from the Materials Project"}, "values": {"filled_shells": {"Ga 4s": {"electrons_per_atom": 1.0, "centre_eV": -6.85, "lower_mark_eV": -10.4, "upper_mark_eV": -2.7}, "Ga 4p": {"electrons_per_atom": 2.2, "centre_eV": -3.66, "lower_mark_eV": -8.6, "upper_mark_eV": -1.1}}, "shares_within_0.3_eV_of_the_valence_band_top_percent": {"Ga 4p": 94, "Ga 4s": 4, "the rest": 2}, "shares_within_0.3_eV_of_the_conduction_band_bottom_percent": {"Ga 4p": 62, "Ga 4s": 26, "the rest": 12}, "shares_of_the_highest_filled_state_percent": {"Ga 4p": 96, "Ga 4s": 1, "the rest": 3}, "shares_of_the_lowest_empty_state_percent": {"Ga 4p": 66, "Ga 4s": 21, "the rest": 13}}, "ground_state": {"method": "r²SCAN", "program": "our DFT code", "energy_above_hull_meV_per_atom": 0, "magnetic_order": "none"}, "notes_on_the_results": {"notes": ["The remaining notes are on the crystal's structure and ground state.", "The crystal's relaxation moved far from the starting structure.", "In r²SCAN, a gap as narrow as this crystal's is often half the real one, or less."]}, "run_times": {"this_property": ["Our DFT code, r²SCAN single point with density of states (18 atoms, 5×5×5 k-mesh, 9×9×9 k-mesh for the density of states): 3.0 min on 16 vCPUs (Intel Xeon)."]}}